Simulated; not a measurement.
{"formula": "Ag3F4", "space_group": "I4/mmm", "property": "orbital make-up of the electronic states", "method": {"name": "r²SCAN, with Löwdin's projections of the states", "program": "our DFT code", "known_error": "In our tests on 61 crystals, our DFT code and VASP agreed within 0.05 eV on a centre and 1 point on a share nine times in ten, but another choice of orbitals often changes a share by 10 to 60% of itself, and typically moves a centre by 0.1 eV, or by 0.3 for an early metal's d and 0.7 for a metal's p."}, "notes": ["Our DFT code projects the states on free atoms' orbitals, made orthogonal by Löwdin's method, and our own script averages over energy, so counts and shares are approximate.", "A shell's centre is the mean energy of the middle 80% of its filled states, over all its element's atoms, and its marks are the means around their 10% and 90% points. Its count includes its share of the bonds, so a formally empty shell has one too.", "What a shell has below the lowest energy that is counted, as in the 2s bands of N, O and F, is left out, so its count can be short.", "Energies are from the Fermi level, and states are counted down to −12 eV. A shell may have gaps between its marks, so its centre is a mean and needn't be a level. Weight in a distant band can pull a mark far out, and the centre too.", "Densities of states are of both spins, and are converged to about 5%, except beside narrow peaks and in dips. Those at the Fermi level are averaged over about 0.1 eV, so beside a steep edge they take in its tail.", "The rest of the states lies in shells that aren't named, such as most elements' outer s, or in no orbital, as between the atoms. Most metals' empty p shells aren't projected on, so their neighbours' counts and shares take in part of that weight.", "The remaining notes are on the crystal's structure and ground state.", "Without a U, r²SCAN can turn an insulating oxide or halide with moments into a metal.", "r²SCAN can give a metal moments that are too large, or that the real one lacks, and can choose the wrong order."], "caution": "The crystal's structure or ground state is in some doubt; see the notes after the results.", "values": {"filled_shells": {"Ag 4d": {"electrons_per_atom": 9.7, "centre_eV": -1.83, "lower_mark_eV": -4.3, "upper_mark_eV": -0.6}, "F 2p": {"electrons_per_atom": 5.7, "centre_eV": -3.89, "lower_mark_eV": -5.1, "upper_mark_eV": -1.1}}, "states_at_the_fermi_level_per_eV_per_atom": 0.57, "mean_states_per_eV_per_atom_in_ranges_from_the_fermi_level": {"−1.5 to 0 eV": 1.36, "−0.3 to 0 eV": 0.8, "0 to 0.3 eV": 0.34, "0 to 1.5 eV": 0.099}, "shares_at_the_fermi_level_percent": {"Ag 4d": 66, "F 2p": 33, "the rest": 1}, "states_at_the_fermi_level_per_eV_per_atom_of_its_element": {"Ag 4d": 0.87, "F 2p": 0.33}}, "structure": {"cell": {"a": 4.75, "c": 9.204}, "sites": [["Ag", "2a", 0, 0, 0], ["Ag", "4d", 0, 0.5, 0.25], ["F", "4c", 0, 0.5, 0], ["F", "4e", 0, 0, 0.2601]], "relaxed_in": "r²SCAN", "starting_structure": "a calculated one from the Alexandria database"}, "ground_state": {"method": "r²SCAN", "program": "our DFT code", "energy_above_hull_meV_per_atom": 61, "magnetic_order": "ferromagnetic", "kind_of_order_is_decided_in_this_method": false}, "notes_on_the_results": {"notes": ["Within 1.5 eV of the Fermi level the density of states, per eV and atom and averaged over about 0.1 eV, is highest (3.76) at the lower end of that range. Unaveraged, it is under 0.002, as in a gap or a very light band, from about +0.58 to +1.18 eV.", "The remaining notes are on the crystal's structure and ground state.", "The crystal lies 61 meV per atom above another structure of this formula, one built by analogy with a form of ErAg₅F₈, in space group I-42d.", "The magnetic order is undecided, since the lowest states are too close to rank with confidence.", "The Ag ions lie on a symmetry axis and, by a rough count from the net moment, may have their d level partly filled, and no run started from a Jahn–Teller distortion that alternates from ion to ion. So r²SCAN could have missed a gap that needs such a distortion, or an order of the orbitals or charges."]}, "run_times": {"this_property": ["Our DFT code, r²SCAN single point with density of states (7 atoms, 9×9×9 k-mesh, 16×16×16 k-mesh for the density of states, spin-polarised): 34 s on 16 vCPUs (Intel Xeon)."]}}